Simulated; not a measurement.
{"formula": "ZrGa3Al2", "space_group": "Cmmm", "property": "relaxed structure and formation energy", "method": {"name": "r²SCAN", "program": "dft", "known_error": "On alloys and other crystals with few anions or none in our tests, it missed measured formation enthalpies by 0.05 eV per atom and volumes by 1.5% on average. Its competing phases and elements may have used any of our builds. Put on one zero, their energies agreed within 0.13 meV per atom in nine of ten, but about one magnetic run in fifty ended in another state."}, "notes": ["A learned potential took the relaxation's first steps, and DFT finished it. No distortion of lower symmetry was looked for, except any that an order of spins or orbitals brings, so the crystal may be unstable against one.", "The hull is built from a list of measured and predicted phases of these elements, in the same method. Most of those were relaxed by a learned potential and then loosely by DFT, which in a few left the potential's cell as it was.", "In our tests the cohesive energies of 22 transition metals missed by 0.4 eV per atom on average, and a compound carries its elements' errors in proportion.", "The states at the Fermi level are averaged over about 0.1 eV.", "A label such as Ga1 counts that element's sites, in the structure's order.", "The formation energy is relative to ω-Zr (lower in r²SCAN than its usual form), α-Ga and fcc Al.", "Our list of phases has no other structure of this formula, so none was compared."], "values": {"formation_energy_eV_per_atom": -0.241, "energy_above_hull_meV_per_atom": 131, "cohesive_energy_eV_per_atom": 3.81, "band_gap_eV": 0.0, "states_at_fermi_level_per_eV_per_atom": 0.41, "unenhanced_sommerfeld_coefficient_mJ_per_K2_per_mol_of_atoms": 0.96, "density_g_per_cm3": 5.8, "volume_Å3_per_atom": 16.92, "magnetic_order": "none", "dimensions_of_bonding": 3, "is_polar": false, "nearest_neighbours_Å": {"Ga–Al": 2.79, "Zr–Ga": 2.79}, "neighbours": {"Zr": "8 Ga (4 at 2.79 and 4 at 2.97 Å) and 4 Al at 2.96 Å [cuboctahedron]", "Ga1": "4 Zr at 2.79 Å, 4 Al at 2.92 Å and 4 Ga at 3.01 Å [cuboctahedron]", "Ga2": "6 Al (4 at 2.79 and 2 at 2.85 Å), 4 Ga (2 at 2.84 and 2 at 3.01 Å) and 2 Zr at 2.97 Å [cuboctahedron]", "Al": "8 Ga (4 at 2.79, 2 at 2.85 and 2 at 2.92 Å), 2 Al at 2.94 Å and 2 Zr at 2.96 Å [cuboctahedron]"}, "shortest_distances_of_other_pairs_Å": {"Zr–Zr": 3.89}, "lowest_mixture_of_other_formulas": [{"formula": "ZrGa2Al", "space_group": "I4/mmm", "share_of_atoms": 0.667, "formation_energy_eV_per_atom": -0.557, "structure_is_from": "our own calculations"}, {"formula": "Al", "share_of_atoms": 0.167}, {"formula": "Ga", "share_of_atoms": 0.167}], "energy_above_that_mixture_meV_per_atom": 131}, "structure": {"cell": {"a": 4.009, "b": 13.027, "c": 3.887}, "sites": [["Zr", "2a", 0, 0, 0], ["Ga", "2c", 0.5, 0, 0.5], ["Ga", "4j", 0, 0.1727, 0.5], ["Al", "4i", 0, 0.3327, 0]], "relaxed_in": "r²SCAN", "before_relaxation": {"source": "a calculated one from the Alexandria database", "space_group": "Cmmm", "cell": {"a": 4.104, "b": 13.019, "c": 3.907}, "sites": [["Zr", "2a", 0, 0, 0], ["Ga", "2c", 0.5, 0, 0.5], ["Ga", "4j", 0, 0.1729, 0.5], ["Al", "4i", 0, 0.3336, 0]]}}, "notes_on_the_results": {"notes": ["No lower state came from starting with parallel or opposed spins."]}, "run_times": {"relaxation_and_ground_state": ["The learned potential PET-MAD, first guess at the structure, which DFT may not use (6 atoms): 15 s on 4 vCPUs (Intel Xeon).", "r²SCAN single point, 9 runs: from 6 s (6 atoms, 336 k-points, light settings) to 21 s (12 atoms, 168 k-points, spin-polarised, light settings) on 4 vCPUs (Intel Xeon), summing to 2.1 min.", "r²SCAN single point, 2 runs (12 atoms, spin-polarised, light settings): 13 s (192 k-points) and 14 s (168 k-points) on 16 vCPUs (Intel Xeon).", "r²SCAN relaxation (6 atoms, 378 k-points, 5 steps): 21 s on 4 vCPUs (Intel Xeon).", "r²SCAN single point with band energies (6 atoms, 400 k-points, bands at 352 k-points): 10 s on 16 vCPUs (Intel Xeon).", "Together these used 21 vCPU-minutes."]}}